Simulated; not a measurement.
{"formula": "Ti5FeSb3", "space_group": "P6_3/mcm", "property": "magnetic moments under pressure", "method": {"name": "r²SCAN, from cells of slightly less and more volume with the shape and atoms relaxed, at 0 K", "program": "dft", "known_error": "In our tests of r²SCAN on three strongly magnetic metals, the net moment's fall with pressure was within 12% of the measured one in two of them, but three times too small in YFe₂, and in 29 crystals whose d ln m/d ln V was 1 or more, another meta-GGA found no magnetic order in half, and typically differed by a factor of two in the rest."}, "notes": ["The values leave out spin–orbit coupling.", "The remaining notes are on the crystal's structure and ground state.", "r²SCAN can give a metal moments that are too large, or that the real one lacks, and can choose the wrong order."], "values": {"log_moment_slope_with_log_volume": 2.73, "hydrostatic_bulk_modulus_GPa": 119}, "structure": {"cell": {"a": 8.171, "c": 5.467}, "sites": [["Ti", "4d", "1/3", "2/3", 0], ["Ti", "6g", 0.2669, 0, 0.25], ["Fe", "2b", 0, 0, 0], ["Sb", "6g", 0.6176, 0, 0.25]], "relaxed_in": "r²SCAN", "starting_structure": "a guess, made by putting other elements into another crystal's structure, and relaxing or resizing it with learned potentials"}, "ground_state": {"method": "r²SCAN", "program": "dft", "energy_above_hull_meV_per_atom": 0, "magnetic_order": "ferromagnetic"}, "notes_on_the_results": {"notes": ["With 2% less and more volume (steps of 0.02 in ln V), and the shape and atoms relaxed, in the same magnetic order, the pressure changes by +2.46 and −2.31 GPa, which is a bulk modulus of 119 GPa. Each 1% of volume changes a by 0.32% and c by 0.37%.", "The integral of the spin density's size, which is 0.50 μB per atom, changes by −5.82% when squeezed and by +5.11% when stretched, so d ln m/d ln V is 2.73. The net moment changes by +0.026 and −0.037 μB per formula unit."]}, "run_times": {"this_property": ["r²SCAN relaxation in a fixed cell, 7 runs (18 atoms, 324 k-points, spin-polarised): from 24 s (3 steps) to 83 s (2 steps) on 16 vCPUs, summing to 7.3 min."]}}